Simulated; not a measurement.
{"formula": "Ta7W", "space_group": "R-3m", "property": "Bader charges", "method": {"name": "r²SCAN, with Bader's analysis of the density", "program": "our DFT code", "known_error": "In our tests on over 100 crystals, our DFT code's and VASP's mean charges of an element differed by 0.01 e in the median, and by about 0.3 e at most, in perchlorates, where our DFT code's match a calculation with all the electrons."}, "notes": ["Sites are numbered by element in the order of the structure's list, and are given only where an element's atoms differ by 0.05 e or more.", "A Bader charge is not an oxidation state: in a salt it's usually smaller, and in an alloy it also counts how the atoms share the space.", "Our own script averages the atoms' charges, and gives any maximum of the density on a bond between two like atoms of a non-metal or metalloid to those atoms.", "Electrons between the atoms, as in an electride, count as an atom's unless the density has a maximum there.", "The values leave out spin–orbit coupling."], "structure": {"cell": {"a": 9.286, "c": 11.396}, "sites": [["Ta", "6c", 0, 0, 0.1272], ["Ta", "18h", 0.1648, 0.8352, 0.4574], ["Ta", "18h", 0.1646, 0.8354, 0.7076], ["W", "6c", 0, 0, 0.3768]], "relaxed_in": "r²SCAN", "starting_structure": "a calculated one from the Alexandria database"}, "values": {"mean_charges_e": {"Ta": 0.11, "W": -0.8}, "charges_of_unlike_sites_e": {"Ta1": 0.07, "Ta2": 0.14, "Ta3": 0.1}, "mean_basin_volumes_Å3": {"Ta": 17.4, "W": 19.9}}, "ground_state": {"method": "r²SCAN", "program": "our DFT code", "energy_above_hull_meV_per_atom": 17, "magnetic_order": "none"}, "run_times": {"this_property": ["Our DFT code, r²SCAN single point with Bader charges (16 atoms, 500 k-points): 35 s on 16 vCPUs (AMD EPYC)."]}}